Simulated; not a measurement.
{"formula": "Na4Rh3IrS8", "space_group": "R-3m", "property": "effective masses", "method": {"name": "r²SCAN without spin–orbit coupling or phonons, as the bare bands' conductivity masses, averaged over each edge's carriers at 300 K", "program": "The DFT code and BoltzTraP2 26.3.1", "known_error": "We have no test on the edges of a gap that may lie between d levels, whose masses depend strongly on the functional."}, "notes": ["A carrier's mass is the harmonic mean over directions.", "The distance to the next band is the least at one k-point, among the states within 0.1 eV of the edge.", "Spin–orbit coupling on its heavy atoms can change the masses markedly.", "The calculated cell is nearly 4 copies of a smaller one. That folds the bands, so the next band can be the same one, brought from another wavevector."], "caution": "Some of these results are doubtful; see the notes after them.", "values": {"electron_mass_mₑ": 0.47, "electron_masses_by_direction_mₑ": {"in the ab plane": 0.4, "along c": 0.73}, "electron_density_of_states_mass_mₑ": 1.0, "effective_density_of_conduction_states_at_300_K_per_cm3": 2.6e+19, "distance_to_the_next_conduction_band_eV": 0.07, "hole_mass_mₑ": 1.5, "hole_masses_by_direction_mₑ": {"in the ab plane": 1.5, "along c": 1.6}, "hole_density_of_states_mass_mₑ": 6.2, "effective_density_of_valence_states_at_300_K_per_cm3": 3.9e+20, "distance_to_the_next_valence_band_eV": 0.12}, "structure": {"cell": {"a": 7.237, "c": 18.708}, "sites": [["Na", "3a", 0, 0, 0], ["Na", "9e", 0.5, 0, 0], ["Rh", "9d", 0.5, 0, 0.5], ["Ir", "3b", 0, 0, 0.5], ["S", "6c", 0, 0, 0.2306], ["S", "18h", 0.1665, 0.8335, 0.5633]], "relaxed_in": "r²SCAN", "starting_structure": "a calculated one from the Alexandria database"}, "ground_state": {"method": "r²SCAN", "program": "dft", "energy_above_hull_meV_per_atom": 11, "magnetic_order": "none"}, "notes_on_the_results": {"notes": ["The gap of these bands, 1.04 eV, is well under HSE06's with spin–orbit coupling, 1.83, but HSE06 can overstate the gaps of such compounds, so either may be the nearer.", "The remaining notes are on the crystal's structure and ground state.", "At its size, the gap in r²SCAN is typically 20 to 40% too narrow, by our tests, and can be under half the real one."]}, "run_times": {"this_property": ["r²SCAN single point with band energies, 2 runs (16 atoms, 50 k-points): 12 s (bands at 1 k-point) and 14 s (bands at 32 k-points) on 4 vCPUs (Intel Xeon).", "r²SCAN single point with band energies, 5 runs (16 atoms, 50 k-points): from 7 s (bands at 257 k-points) to 18 s (bands at 320 k-points) on 16 vCPUs, summing to 58 s.", "BoltzTraP2, band interpolation and Boltzmann transport (16 atoms, 7 bands, 529 irreducible k-points): 17 s on 4 vCPUs (AMD EPYC).", "Together these used 18 vCPU-minutes."]}}